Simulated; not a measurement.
{"formula": "MoMnRh6", "space_group": "P4/mmm", "property": "orbital make-up of the electronic states", "method": {"name": "r²SCAN, with Löwdin's projections of the states", "program": "our DFT code", "known_error": "In our tests on 61 crystals, our DFT code and VASP agreed within 0.05 eV on a centre and 1 point on a share nine times in ten, but another choice of orbitals often changes a share by 10 to 60% of itself, and typically moves a centre by 0.1 eV, or by 0.3 for an early metal's d and 0.7 for a metal's p."}, "notes": ["Our DFT code projects the states on free atoms' orbitals, made orthogonal by Löwdin's method, and our own script averages over energy, so counts and shares are approximate.", "A shell's centre is the mean energy of the middle 80% of its filled states, over all its element's atoms, and its marks are the means around their 10% and 90% points. Its count includes its share of the bonds, so a formally empty shell has one too.", "Energies are from the Fermi level, and states are counted down to −12 eV, or −17 for Mo 4d. A shell may have gaps between its marks, so its centre is a mean and needn't be a level. Weight in a distant band can pull a mark far out, and the centre too.", "Densities of states are of both spins, and are converged to about 5%, except beside narrow peaks and in dips. Those at the Fermi level are averaged over about 0.1 eV, so beside a steep edge they take in its tail.", "The rest of the states lies in shells that aren't named, such as most elements' outer s, or in no orbital, as between the atoms. Most metals' empty p shells aren't projected on, so their neighbours' counts and shares take in part of that weight.", "The remaining notes are on the crystal's structure and ground state.", "r²SCAN can give a metal moments that are too large, or that the real one lacks, and can choose the wrong order."], "caution": "The crystal's structure or ground state is in some doubt; see the notes after the results.", "values": {"filled_shells": {"Mo 4d": {"electrons_per_atom": 5.0, "centre_eV": -3.25, "lower_mark_eV": -5.5, "upper_mark_eV": -0.7}, "Mn 3d": {"electrons_per_atom": 5.5, "centre_eV": -2.9, "lower_mark_eV": -4.9, "upper_mark_eV": -0.9}, "Rh 4d": {"electrons_per_atom": 8.2, "centre_eV": -2.98, "lower_mark_eV": -5.3, "upper_mark_eV": -0.8}}, "states_at_the_fermi_level_per_eV_per_atom": 0.66, "mean_states_per_eV_per_atom_in_ranges_from_the_fermi_level": {"−1.5 to 0 eV": 1.23, "−0.3 to 0 eV": 0.87, "0 to 0.3 eV": 0.66, "0 to 1.5 eV": 0.83}, "shares_at_the_fermi_level_percent": {"Rh 4d": 73, "Mo 4d": 10, "Mn 3d": 6, "the rest": 12}, "states_at_the_fermi_level_per_eV_per_atom_of_its_element": {"Mo 4d": 0.53, "Mn 3d": 0.31, "Rh 4d": 0.64}}, "structure": {"cell": {"a": 5.398, "c": 3.815}, "sites": [["Mo", "1a", 0, 0, 0], ["Mn", "1c", 0.5, 0.5, 0], ["Rh", "2f", 0, 0.5, 0], ["Rh", "4k", 0.2472, 0.2472, 0.5]], "relaxed_in": "r²SCAN", "starting_structure": "a calculated one from the Alexandria database"}, "ground_state": {"method": "r²SCAN", "program": "our DFT code", "energy_above_hull_meV_per_atom": 0, "magnetic_order": "antiferromagnetic"}, "notes_on_the_results": {"notes": ["Within 1.5 eV of the Fermi level the density of states, per eV and atom and averaged over about 0.1 eV, is highest (1.62) at −1.25 eV. Within 1.5 eV of the Fermi level it is lowest (0.63) at +0.95 eV.", "The remaining notes are on the crystal's structure and ground state.", "A non-collinear magnetic order, of which none was calculated, is likely to be lower."]}, "run_times": {"this_property": ["Our DFT code, r²SCAN single point with density of states (32 atoms, 147 k-points, 720-point k-mesh for the density of states, spin-polarised): 2.1 min on 16 vCPUs (AMD EPYC)."]}}